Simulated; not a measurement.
{"formula": "SnN2F4", "space_group": "P-1", "property": "orbital make-up of the electronic states", "method": {"name": "r²SCAN+rVV10, with Löwdin's projections of the states", "program": "our DFT code", "known_error": "In our tests on 61 crystals, our DFT code and VASP agreed within 0.05 eV on a centre and 1 point on a share nine times in ten, but another choice of orbitals often changes a share by 10 to 60% of itself, and typically moves a centre by 0.1 eV, or by 0.3 for an early metal's d and 0.7 for a metal's p."}, "notes": ["Our DFT code projects the states on free atoms' orbitals, made orthogonal by Löwdin's method, and our own script averages over energy, so counts and shares are approximate.", "A shell's centre is the mean energy of the middle 80% of its filled states, over all its element's atoms, and its marks are the means around their 10% and 90% points. Its count includes its share of the bonds, so a formally empty shell has one too.", "What a shell has below the lowest energy that is counted, as in the 2s bands of N, O and F, is left out, so its count can be short.", "Energies are from the valence-band top, and states are counted down to −12 eV, or −17 for Sn 5s. A shell may have gaps between its marks, so its centre is a mean and needn't be a level. Weight in a distant band can pull a mark far out, and the centre too.", "The shares of the highest filled and the lowest empty state are means over any states that are degenerate with them. Those within 0.3 eV can differ, since a flatter band nearby can outweigh that state.", "The rest of the states lies in shells that aren't named, such as most elements' outer s, or in no orbital, as between the atoms.", "These states are calculated without spin–orbit coupling, which would split Sn 5p.", "The remaining notes are on the crystal's structure and ground state.", "The gap of a halide in r²SCAN+rVV10 is typically 25 to 35% too narrow, by our tests."], "values": {"filled_shells": {"Sn 5s": {"electrons_per_atom": 0.6, "centre_eV": -5.85, "lower_mark_eV": -6.5, "upper_mark_eV": -4.2}, "Sn 5p": {"electrons_per_atom": 0.7, "centre_eV": -3.56, "lower_mark_eV": -4.4, "upper_mark_eV": -1.6}, "N 2p": {"electrons_per_atom": 3.0, "centre_eV": -1.63, "lower_mark_eV": -3.6, "upper_mark_eV": -0.3}, "F 2p": {"electrons_per_atom": 5.6, "centre_eV": -1.94, "lower_mark_eV": -4.5, "upper_mark_eV": -0.5}}, "shares_within_0.3_eV_of_the_valence_band_top_percent": {"N 2p": 52, "F 2p": 19, "the rest": 28}, "shares_within_0.3_eV_of_the_conduction_band_bottom_percent": {"Sn 5s": 60, "F 2p": 29, "Sn 5p": 1, "the rest": 10}, "shares_of_the_highest_filled_state_percent": {"N 2p": 62, "F 2p": 5, "the rest": 33}, "shares_of_the_lowest_empty_state_percent": {"Sn 5s": 61, "F 2p": 28, "N 2p": 1, "the rest": 10}}, "structure": {"cell": {"a": 3.299, "b": 4.39, "c": 7.619, "alpha": 82.94, "beta": 88.68, "gamma": 89.61}, "sites": [["Sn", "1a", 0, 0, 0], ["N", "2i", 0.449, 0.6195, 0.494], ["F", "2i", 0.0066, 0.3712, 0.8455], ["F", "2i", 0.4919, 0.1358, 0.1343]], "relaxed_in": "r²SCAN+rVV10", "starting_structure": "a calculated one from the Alexandria database"}, "ground_state": {"method": "r²SCAN+rVV10", "program": "our DFT code", "energy_above_hull_meV_per_atom": 73, "magnetic_order": "none"}, "run_times": {"this_property": ["Our DFT code, r²SCAN+rVV10 single point with density of states (7 atoms, 192 k-points, 1,768-point k-mesh for the density of states): 20 s on 16 vCPUs (AMD EPYC)."]}}